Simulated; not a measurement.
{"formula": "Pb7SnTe8", "space_group": "Fm-3m", "property": "core-level binding energy in X-ray photoemission", "of": {"line": "Te 3d5/2"}, "method": {"name": "HSE06 without the valence electrons' spin–orbit coupling, with a core electron taken out of one atom in a supercell of 64 atoms, and the valence electrons relaxed (ΔSCF)", "program": "dft", "known_error": "In our tests without moments, this calculation in HSE06 put 15 measured lines of elements past Ti too low by 0.4 to 2.8 eV, so only differences between one element's crystals should be set against measurements."}, "notes": ["The hole leaves the supercell charged. The DFT code adds 0.06 eV for its periodic images, with the electrons' permittivity of 25.5 that it gives in r²SCAN.", "Counted from the valence band's top, an energy tells as much of that top as of the atom's charge, and a spectrum that is counted from the Fermi level would lie higher.", "If the valence band's top is mainly of the p states of Te, spin–orbit coupling would raise it, and the energy with it, by tenths of an eV.", "The sites of Te are numbered as the structure lists them, and a value without a site is the mean over its atoms.", "The energies are the calculation's own, with no measured line to set their scale. In the supercell, the DFT code's search for a lower state of the electrons was off. Satellites, vibrations and surfaces are left out.", "The remaining notes are on the crystal's structure and ground state.", "Without spin–orbit coupling, the gap in r²SCAN+rVV10 of a compound of Pb, Bi or Po can be far wider than the real one, as it is in PbTe and Bi₂Te₃.", "With spin–orbit coupling a gap in r²SCAN+rVV10 is usually too narrow, so it needn't be nearer the real one than the gap without."], "values": {"binding_energy_from_the_valence_band_top_eV": 569.22, "binding_energy_from_the_valence_band_top_by_site_eV": {"Te1": 569.2, "Te2": 569.22}, "counted_from": "the valence band's top"}, "structure": {"cell": {"a": 12.943}, "sites": [["Pb", "4a", 0, 0, 0], ["Pb", "24d", 0, 0.25, 0.25], ["Sn", "4b", 0.5, 0.5, 0.5], ["Te", "8c", 0.25, 0.25, 0.25], ["Te", "24e", 0.2527, 0, 0]], "relaxed_in": "r²SCAN+rVV10", "starting_structure": "an ordered model of a disordered alloy, made by putting other elements into a structure from the Materials Project or the Crystallography Open Database and relaxing it with the learned potential PET-OMat"}, "ground_state": {"method": "r²SCAN+rVV10", "program": "dft", "energy_above_hull_meV_per_atom": 2, "magnetic_order": "none"}, "notes_on_the_results": {"notes": ["The same calculation in plain r²SCAN gives a mean of 572.04 eV. Part of that difference is the core's own, and alike in all of the element's crystals."]}, "run_times": {"this_property": ["HSE06 single point (16 atoms, 16 k-points): 21 s on 16 vCPUs (AMD EPYC).", "r²SCAN DFPT permittivity and Born charges with their ground state (16 atoms, 4×4×4 k-mesh, 7×7×7 k-mesh for the density and further k-points of its own for the field's response): 85 s on 16 vCPUs (AMD EPYC).", "pydefect, image-charge correction: 2 s on 4 vCPUs (Intel Xeon).", "HSE06 ΔSCF core-level binding energy from a ground state and a spin-polarised core-hole run, 2 runs (64 atoms, 4 k-points): 31 to 73 min each on 32 vCPUs (Intel Xeon).", "r²SCAN+rVV10 single point (16 atoms, 16 k-points): 11 s on 4 vCPUs (AMD EPYC).", "r²SCAN single point (16 atoms, 16 k-points): 10 s on 4 vCPUs (AMD EPYC).", "r²SCAN ΔSCF core-level binding energy from a ground state and a spin-polarised core-hole run, 2 runs (64 atoms, 4 k-points): 2.0 to 2.8 min each on 16 vCPUs (AMD EPYC).", "Together these used 57 vCPU-hours."]}}